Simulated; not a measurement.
{"formula": "Y2CuInSe4", "space_group": "Cmcm", "property": "Bader charges", "method": {"name": "r²SCAN+rVV10, with Bader's analysis of the density", "program": "our DFT code", "known_error": "In our tests on over 100 crystals, our DFT code's and VASP's mean charges of an element differed by 0.01 e in the median, and by about 0.3 e at most, in perchlorates, where our DFT code's match a calculation with all the electrons."}, "notes": ["Sites are numbered by element in the order of the structure's list, and are given only where an element's atoms differ by 0.05 e or more.", "A Bader charge is not an oxidation state: in a salt it's usually smaller, and in an alloy it also counts how the atoms share the space.", "Our own script averages the atoms' charges, and gives any maximum of the density on a bond between two like atoms of a non-metal or metalloid to those atoms.", "The remaining notes are on the crystal's structure and ground state.", "r²SCAN+rVV10 puts Cu's and Ag's filled d levels too high, so such a compound's gap is typically 0.6 to 1.1 eV too narrow, and can close."], "values": {"mean_charges_e": {"Y": 1.94, "Cu": 0.32, "In": 0.69, "Se": -1.22}, "charges_of_unlike_sites_e": {"Se1": -1.36, "Se2": -1.09, "Se3": -1.22}, "mean_basin_volumes_Å3": {"Y": 15.2, "Cu": 14.3, "In": 26.8, "Se": 32.1}}, "structure": {"cell": {"a": 4.062, "b": 13.882, "c": 14.189}, "sites": [["Y", "8f", 0, 0.3654, 0.0642], ["Cu", "4c", 0, 0.8392, 0.25], ["In", "4c", 0, 0.1102, 0.25], ["Se", "4a", 0, 0, 0], ["Se", "4c", 0, 0.4378, 0.25], ["Se", "8f", 0, 0.2676, 0.6138]], "relaxed_in": "r²SCAN+rVV10", "starting_structure": "a calculated one from the Alexandria database"}, "ground_state": {"method": "r²SCAN+rVV10", "program": "our DFT code", "energy_above_hull_meV_per_atom": 56, "magnetic_order": "none"}, "run_times": {"this_property": ["Our DFT code, r²SCAN+rVV10 single point with Bader charges (16 atoms, 96 k-points): 59 s on 4 vCPUs (AMD EPYC)."]}}